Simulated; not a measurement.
{"material": "amorphous Ge₂₄Sb₈S₅₀Te₁₈", "nominal_atomic_percent": {"Ge": 24.0, "S": 50.0, "Sb": 8.0, "Te": 18.0}, "how_its_cells_were_made": "A learned potential (a NEP) cooled 6 melts of about 100 atoms (starting temperature 1200 K) at 0.7 K/ps, under 0.3 GPa, and another, PET-MAD, annealed them. VASP, in r²SCAN+rVV10 without spin, then relaxed each glass's atoms and volume at 0 K. The melts were cooled under a load, which was chosen to bring six trial glasses near their measured densities. So fast a quench leaves more disorder than a real glass has, and the composition may really crystallise or unmix.", "cell": "Number 2 of 6. One cell's values scatter about the glass's.", "atoms_in_the_cell": {"Ge": 24, "S": 50, "Sb": 8, "Te": 18}, "structure": {"method": "A learned potential's quench, last relaxed in r²SCAN+rVV10 by our DFT code.", "cubic_cell_side_angstrom": 14.398, "positions_angstrom": {"Ge": [[0.47, 8.14, 2.57], [11.96, 3.27, 8.13], [9.17, 4.82, 1.28], [13.59, 3.8, 4.94], [0.16, 5.47, 7.75], [2.25, 5.19, 10.63], [1.47, 13.01, 13.34], [9.77, 1.13, 6.61], [3.85, 2.28, 9.52], [5.62, 4.68, 11.38], [5.07, 8.21, 1.13], [9.93, 10.33, 4.28], [1.68, 1.48, 4.05], [7.88, 10.39, 7.57], [8.92, 0.55, 12.48], [10.43, 10.99, 0.87], [4.99, 10.51, 3.01], [12.18, 6.0, 2.52], [6.19, 1.45, 11.83], [4.66, 14.23, 3.43], [0.29, 11.52, 11.11], [11.17, 13.46, 3.41], [9.12, 11.65, 12.64], [2.46, 0.51, 0.97]], "S": [[10.75, 10.19, 13.19], [2.15, 0.73, 13.2], [5.35, 3.16, 12.98], [3.1, 3.16, 4.16], [3.61, 9.86, 1.32], [1.5, 6.61, 1.31], [2.3, 5.82, 8.45], [1.49, 9.44, 4.01], [11.63, 4.01, 6.0], [10.8, 1.2, 3.07], [8.19, 2.01, 10.97], [2.62, 13.85, 4.39], [13.99, 9.62, 1.13], [1.19, 8.93, 7.66], [3.09, 1.68, 7.56], [9.25, 12.47, 3.97], [10.72, 4.4, 9.61], [4.0, 6.18, 11.61], [14.27, 1.7, 5.37], [6.6, 9.01, 2.53], [6.91, 14.3, 13.29], [2.09, 12.68, 1.07], [5.7, 8.39, 13.37], [2.42, 11.7, 11.84], [0.74, 5.23, 5.6], [12.02, 12.5, 1.52], [2.23, 3.0, 10.9], [4.46, 1.17, 1.61], [11.39, 1.2, 8.39], [8.14, 2.87, 7.27], [7.59, 5.65, 11.29], [0.83, 1.6, 1.99], [10.03, 5.78, 3.13], [4.77, 0.46, 10.45], [8.55, 12.09, 0.39], [13.74, 12.75, 12.74], [10.2, 9.31, 2.26], [10.18, 1.38, 14.1], [5.48, 3.8, 9.32], [13.99, 9.43, 11.16], [3.5, 11.09, 8.94], [14.3, 12.41, 9.14], [14.1, 3.5, 8.67], [13.12, 7.45, 3.88], [13.21, 4.0, 2.76], [7.87, 3.12, 1.95], [5.71, 12.54, 2.4], [0.57, 6.18, 11.62], [10.21, 13.35, 11.66], [7.42, 6.09, 0.69]], "Sb": [[8.5, 4.92, 6.06], [1.55, 11.38, 7.54], [7.92, 7.36, 13.08], [3.16, 8.58, 9.11], [8.79, 0.88, 1.67], [4.66, 3.04, 6.06], [14.4, 11.21, 2.95], [1.72, 8.41, 11.83]], "Te": [[10.05, 11.67, 8.17], [10.32, 6.46, 8.45], [4.33, 10.5, 5.52], [8.51, 8.59, 5.76], [6.32, 0.93, 5.04], [11.0, 4.36, 13.9], [12.16, 6.81, 0.07], [6.61, 6.59, 7.47], [3.76, 6.09, 2.11], [6.34, 12.27, 6.59], [12.93, 7.49, 8.24], [6.28, 4.89, 3.94], [12.78, 13.24, 5.43], [12.51, 10.51, 5.14], [6.88, 11.37, 11.28], [4.77, 6.73, 5.32], [8.39, 13.86, 8.32], [7.04, 9.12, 9.75]]}}, "density": {"method": "The volume that VASP's r²SCAN+rVV10 gave after the learned potential's quench.", "known_error": "It was about 4% under the measured density in 32 chalcogenide glasses and films.", "g_per_cm3": 3.68}, "thermal_conductivity": {"method": "Calculated by the harmonic theory of Allen and Feldman, in r²SCAN+rVV10 without spin, by our plane-wave PAW DFT code. That relaxed the cell's atoms again at its volume, to 0.003 eV/Å, and found its force constants by perturbation theory, at 300 eV and Γ. They were interpolated to 4×4×4 wavevectors, with the long-ranged forces of the Born charges. A mode's diffusivity sums its couplings to the others by the heat flux, and we gave that sum's delta function a Gaussian's standard deviation of 0.49 meV, which is four spacings of the lower half of the modes. The modes have Bose–Einstein statistics, and the structure is frozen at every temperature. Anharmonicity, the long free paths of sound waves, any electrons' heat and a film's interfaces are left out.", "known_error": "It usually reads low, and it failed its check on changes. For about 35 chalcogenide glasses and films at room temperature, it gave a median of about 0.75 of the measured value, and 0.6 to 1.15 for eight in ten. Most bulk selenides read about 0.7, as did Ge₂Sb₂Te₅, the best-measured film, while one laboratory's films and two Te-rich glasses mostly read high. It followed the changes among bulk Ge–Ga–Se glasses, but among like tellurides it did worse than assuming none. Other temperatures are unchecked, and many such glasses soften or crystallise below 600 K.", "at_300_k_w_per_m_k": 0.148, "along_x_y_and_z_at_300_k_w_per_m_k": [0.134, 0.167, 0.144], "by_temperature_w_per_m_k": {"100 K": 0.126, "150 K": 0.137, "200 K": 0.143, "250 K": 0.146, "300 K": 0.148, "400 K": 0.151, "500 K": 0.152, "600 K": 0.152}}, "dielectric_response": {"method": "Perturbation theory in r²SCAN+rVV10 by our DFT code, on one shifted k-point, with the ions' part from the harmonic modes at Γ. One soft mode can dominate that part in a cell.", "known_error": "These weren't checked against measurements, and defect levels in a quenched cell's gap can inflate them. In 99 chalcogenide cells the electronic constant was a median 6% above that of a method in VASP, and the static one 9%.", "electronic_dielectric_constant": 6.86, "static_dielectric_constant": 12.1, "mean_born_charges_e": {"Ge": 2.55, "S": -1.57, "Sb": 2.67, "Te": -0.22}}, "run_times": ["r²SCAN+rVV10 relaxation, perturbation theory with a field and Allen–Feldman sums in our DFT code (100 atoms): 703 s on 16 vCPUs (AMD EPYC)."]}